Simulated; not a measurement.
{"formula": "CaHfWO6", "space_group": "P-31c", "property": "lattice thermal conductivity", "of": {"temperature_K": 300}, "method": {"name": "the phonons' Boltzmann equation with three-phonon, four-phonon and isotope scattering, and wave-like tunnelling between branches, on forces from r²SCAN", "program": "The DFT code, phono3py 4.13 and FourPhonon 1.3, with our own scripts for the force constants", "known_error": "In our test of r²SCAN near 300 K on 44 crystals that are bonded in three dimensions, it lay typically 13% above single crystals' measured values and 50% above polycrystals', and one in ten was off by a factor of 2."}, "notes": ["The crystal is taken as perfectly ordered, and any mixing of its elements on one kind of site, as in a solid solution, would usually lower the conductivity, and greatly if their masses differ widely.", "The conductivity is a mean over directions, for the perfect lattice as it is at 0 K, whether or not that survives to this temperature.", "The force constants were fitted to the forces in 78 randomly displaced supercells, with Born charges found by perturbation theory with r²SCAN.", "The strongest bonds set the cubic forces' share, which says little of a loosely held atom.", "The carriers' medians are weighted by the heat that each mode carries, and that of the free path needn't be the product of the other two. These medians follow whichever modes still carry the heat, so more scattering can raise them.", "The carriers' speed along a direction is only its part that way, and the figures that name no direction are of the mean.", "Branches are counted from the lowest at each wavevector.", "The phonons' mesh has 405 wavevectors, and a listed mode's share of the heat is that of all its equivalent wavevectors together. The modes nearest Γ also stand for the longer waves that the mesh misses, so their shares, and those of the lowest frequencies, depend on the mesh.", "Tunnelling between branches is in the conductivity, and is left out of the shares of the heat and of the medians.", "Wavevectors q are in the reciprocal axes of the conventional cell.", "The values leave out spin–orbit coupling.", "The remaining notes are on the crystal's structure and ground state.", "In a wide-gap oxide of Ti, V, Nb, Ta, Mo or W, the gap in r²SCAN is typically 0 to 15% below the measured edge of absorption, by our tests."], "values": {"conductivity_W_per_m_K": 4.4, "conductivity_by_axis_W_per_m_K": {"a": 5.4, "b": 5.4, "c": 2.5}, "isotopically_pure_conductivity_W_per_m_K": 4.4, "conductivity_in_100_nm_grains_W_per_m_K": 3.2, "conductivity_by_axis_within_one_100_nm_grain_W_per_m_K": {"a": 3.9, "b": 3.9, "c": 1.8}, "frequency_below_which_heat_is_carried_in_100_nm_grains_cm-1": {"50%": 80, "90%": 221}, "percent_of_heat_by_the_lowest_three_branches_in_100_nm_grains": 32, "lattice_thermal_diffusivity_mm2_per_s": 1.9, "isochoric_heat_capacity_MJ_per_m3_K": 2.34, "heat_carriers": {"median_free_path_nm": 27, "median_speed_km_per_s": 2.4, "median_lifetime_ps": 9.8, "percent_of_heat_capacity_that_carries_half_the_heat": 0.98}, "heat_carriers_along_the_best_direction": {"median_speed_km_per_s": 2.3, "median_lifetime_ps": 9.0, "percent_of_heat_capacity_that_carries_half_the_heat": 0.58}, "heat_carriers_along_the_worst_direction": {"median_speed_km_per_s": 1.5, "median_lifetime_ps": 13, "percent_of_heat_capacity_that_carries_half_the_heat": 0.36}, "frequency_below_which_heat_is_carried_cm-1": {"50%": 55, "90%": 182}, "percent_of_heat_by_frequency_cm-1": {"0 to 50": 46, "50 to 100": 29, "100 to 150": 11, "150 to 200": 6, "200 to 250": 3, "250 to 300": 1, "over 300": 4}, "percent_of_heat_by_branch": {"1": 18, "2": 15, "3": 4, "4": 17, "5": 2, "6": 2, "7 to 54": 41}, "modes_that_carry_the_most_heat": [{"branch": 4, "at": "q = (1/9, 0, 0)", "equivalent_wavevectors": 6, "frequency_cm-1": 49, "speed_km_per_s": 5.9, "lifetime_ps": 31, "percent_of_heat": 13.3}, {"branch": 1, "at": "q = (1/9, 0, 1/5)", "equivalent_wavevectors": 12, "frequency_cm-1": 27, "speed_km_per_s": 2.4, "lifetime_ps": 42, "percent_of_heat": 5.0}, {"branch": 2, "at": "q = (1/9, 0, 1/5)", "equivalent_wavevectors": 12, "frequency_cm-1": 28, "speed_km_per_s": 2.8, "lifetime_ps": 28, "percent_of_heat": 4.3}, {"branch": 2, "at": "q = (1/9, 0, 0)", "equivalent_wavevectors": 6, "frequency_cm-1": 25, "speed_km_per_s": 3.0, "lifetime_ps": 26, "percent_of_heat": 2.8}, {"branch": 3, "at": "q = (0, 0, 1/5)", "equivalent_wavevectors": 2, "frequency_cm-1": 26, "speed_km_per_s": 3.7, "lifetime_ps": 52, "percent_of_heat": 2.6}, {"branch": 1, "at": "q = (1/9, 0, 0)", "equivalent_wavevectors": 6, "frequency_cm-1": 19, "speed_km_per_s": 2.2, "lifetime_ps": 42, "percent_of_heat": 2.5}, {"branch": 7, "at": "q = (1/9, 1/9, 1/5)", "equivalent_wavevectors": 6, "frequency_cm-1": 80, "speed_km_per_s": 4.8, "lifetime_ps": 13, "percent_of_heat": 2.4}, {"branch": 8, "at": "q = (1/9, 1/9, 0)", "equivalent_wavevectors": 6, "frequency_cm-1": 82, "speed_km_per_s": 5.2, "lifetime_ps": 9.1, "percent_of_heat": 2.1}], "heat_capacity_weighted_anharmonic_linewidth_percent_of_frequency": 2.7, "cubic_forces_at_classical_thermal_displacements_percent_of_harmonic": 14, "four_phonon_percent_of_heat_carrying_phonons_scattering": 6, "tunnelling_percent_of_conductivity": 9}, "structure": {"cell": {"a": 5.313, "c": 9.839}, "sites": [["Ca", "2b", 0, 0, 0], ["Hf", "2c", "1/3", "2/3", 0.25], ["W", "2d", "2/3", "1/3", 0.25], ["O", "12i", 0.0215, 0.3786, 0.6412]], "relaxed_in": "r²SCAN", "starting_structure": "a calculated one from the Alexandria database"}, "ground_state": {"method": "r²SCAN", "program": "dft", "energy_above_hull_meV_per_atom": 106, "magnetic_order": "none"}, "notes_on_the_results": {"notes": ["The conductivity would be 6% higher without four-phonon scattering, and unchanged in the relaxation-time approximation.", "Our own correction for the longest sound waves, which phono3py's mesh samples poorly, gives 13% of the conductivity.", "The grains' walls are taken to scatter every phonon. The conductivity in grains includes 0.41 W/(m K) of tunnelling, which was calculated again with the walls' scattering added to the modes' widths. The values by axis within one grain include tunnelling.", "Tunnelling isn't calculated again for the mean values without four-phonon scattering and with one isotope of each element, but is held at 0.41 W/(m K).", "By the fitted force constants, the lowest optical mode at Γ is 44 cm⁻¹, moving the atoms mostly along c, with 68% of its kinetic energy on Hf and 31% on W; and the lowest mode of the waves that double the cell, at A, is 39 cm⁻¹, moving the atoms mostly perpendicular to c, with 38% of its kinetic energy on Hf, 38% on W and 19% on O. Under 40 cm⁻¹ the fit can be off by tens of cm⁻¹, and can hide a weak instability. A mode can be low because its atoms are heavy, so these shares needn't show which atom is held most loosely.", "A separate calculation of its harmonic spectrum, by frozen waves, found no imaginary mode at its own wavevectors."]}, "run_times": {"this_property": ["Drawing of randomly displaced supercells: 2 s on 4 vCPUs (Intel Xeon).", "r²SCAN single point, 76 runs: from 7 s (90 atoms, 3 k-points) to 86 s (90 atoms, 2×2×2 k-mesh) on 16 vCPUs, summing to 19 min.", "r²SCAN single point, 6 runs (54 atoms, 6 k-points): 23 to 31 s each on 4 vCPUs (Intel Xeon), summing to 2.9 min.", "r²SCAN DFPT permittivity and Born charges with their ground state (18 atoms, 48 k-points, further k-points of its own for the field's response): 16 s on 16 vCPUs (AMD EPYC).", "phono3py and FourPhonon, phonon Boltzmann transport with three-phonon scattering and randomly sampled four-phonon processes, after a fit of force constants to given forces (18 atoms, 405 three-phonon q-points): 4.0 min on 16 vCPUs (Intel Xeon).", "Together these used 6.5 vCPU-hours."]}}